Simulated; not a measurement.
{"formula": "Ba3Ag2Zn2", "space_group": "Immm", "property": "Bader charges", "method": {"name": "r²SCAN, with Bader's analysis of the density", "program": "our DFT code", "known_error": "In our tests on over 100 crystals, our DFT code's and VASP's mean charges of an element differed by 0.01 e in the median, and by about 0.3 e at most, in perchlorates, where our DFT code's match a calculation with all the electrons."}, "notes": ["Sites are numbered by element in the order of the structure's list, and are given only where an element's atoms differ by 0.05 e or more.", "A Bader charge is not an oxidation state: in a salt it's usually smaller, and in an alloy it also counts how the atoms share the space.", "Our own script averages the atoms' charges, and gives any maximum of the density on a bond between two like atoms of a non-metal or metalloid to those atoms.", "Electrons between the atoms, as in an electride, count as an atom's unless the density has a maximum there."], "structure": {"cell": {"a": 4.655, "b": 4.762, "c": 20.934}, "sites": [["Ba", "2a", 0, 0, 0], ["Ba", "4j", 0.5, 0, 0.3195], ["Ag", "4j", 0.5, 0, 0.1293], ["Zn", "4i", 0, 0, 0.4381]], "relaxed_in": "r²SCAN", "starting_structure": "a calculated one from the Alexandria database"}, "values": {"mean_charges_e": {"Ba": 1.1, "Ag": -1.14, "Zn": -0.52}, "charges_of_unlike_sites_e": {"Ba1": 1.2, "Ba2": 1.06}, "mean_basin_volumes_Å3": {"Ba": 33.5, "Ag": 39.0, "Zn": 26.7}}, "ground_state": {"method": "r²SCAN", "program": "our DFT code", "energy_above_hull_meV_per_atom": 23, "magnetic_order": "none"}, "run_times": {"this_property": ["Our DFT code, r²SCAN single point with Bader charges (7 atoms, 432 k-points): 44 s on 4 vCPUs (AMD EPYC)."]}}